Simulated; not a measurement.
{"material": "amorphous Hf₄₂Al₂₂La₁₉Zr₁₇ oxide", "nominal_atomic_percent": {"Al": 7.87, "Hf": 15.03, "La": 6.8, "O": 64.22, "Zr": 6.08}, "how_its_cells_were_made": "The learned potential PET-MAD-S 1.6 cooled 6 melts of about 100 atoms (starting temperature 4100 to 4500 K) at 90 to 99 K/ps, with its pressure corrected to DFT's, to 45% of their starting temperature, and then to 300 K in a few ps. VASP, in r²SCAN+rVV10 without spin, then relaxed each glass's atoms and volume at 0 K. Springs kept the hot anions from pairing. So fast a quench leaves more disorder than a real glass has, and the composition may really crystallise or unmix.", "cell": "Number 6 of 6. One cell's values scatter about the glass's.", "atoms_in_the_cell": {"Al": 8, "Hf": 15, "La": 8, "O": 66, "Zr": 6}, "structure": {"method": "A learned potential's quench, last relaxed in r²SCAN+rVV10 by our DFT code.", "cubic_cell_side_angstrom": 10.983, "positions_angstrom": {"Al": [[4.22, 4.86, 4.11], [10.1, 4.82, 3.47], [10.7, 7.32, 4.32], [8.36, 6.58, 10.92], [6.94, 10.56, 5.14], [10.47, 2.73, 1.79], [1.46, 0.15, 1.31], [3.66, 3.09, 7.56]], "Hf": [[8.92, 5.61, 5.96], [6.98, 4.71, 3.07], [0.17, 5.9, 9.39], [2.87, 8.96, 3.93], [2.07, 5.09, 2.08], [3.37, 0.06, 10.11], [1.83, 2.81, 10.37], [3.2, 5.89, 10.14], [5.74, 7.79, 5.72], [6.85, 2.86, 5.83], [3.49, 1.7, 4.56], [0.44, 10.23, 9.3], [3.84, 10.33, 6.87], [9.03, 0.25, 0.37], [7.95, 3.85, 0.43]], "La": [[6.15, 8.87, 9.55], [5.86, 10.59, 1.76], [9.46, 3.16, 8.56], [10.47, 10.87, 3.87], [6.05, 1.63, 9.08], [0.48, 8.04, 1.14], [2.51, 6.37, 6.31], [6.13, 5.48, 8.22]], "O": [[10.82, 4.93, 5.26], [9.31, 2.32, 0.4], [10.01, 7.5, 5.98], [10.72, 3.08, 3.55], [10.32, 9.83, 0.03], [1.96, 6.57, 8.65], [3.12, 3.41, 3.22], [1.58, 9.96, 2.65], [2.63, 1.37, 0.84], [4.49, 1.22, 2.88], [2.53, 3.6, 6.19], [3.64, 8.43, 5.81], [5.26, 7.6, 7.68], [5.02, 1.44, 0.18], [10.43, 1.99, 6.62], [10.67, 7.9, 9.4], [2.72, 5.75, 3.93], [9.22, 7.47, 1.12], [4.48, 9.73, 0.11], [3.28, 4.11, 0.33], [7.24, 10.95, 10.61], [1.21, 5.94, 0.12], [6.56, 3.12, 1.72], [0.72, 3.91, 9.1], [8.02, 9.54, 7.93], [6.61, 6.7, 3.31], [10.89, 0.94, 1.76], [8.4, 10.47, 2.16], [0.36, 5.98, 2.8], [1.09, 1.08, 9.83], [7.93, 4.24, 7.09], [9.11, 6.34, 3.91], [3.4, 2.16, 9.11], [6.42, 1.19, 4.83], [4.99, 6.7, 10.41], [3.8, 4.72, 8.55], [9.67, 0.63, 9.21], [9.89, 5.76, 7.8], [1.8, 9.91, 0.0], [4.77, 5.97, 5.49], [4.93, 5.05, 2.41], [1.33, 7.91, 4.67], [9.37, 5.15, 10.45], [5.57, 3.7, 4.41], [3.36, 10.67, 4.8], [5.44, 3.27, 7.21], [10.11, 8.66, 3.3], [9.03, 4.19, 2.18], [7.7, 1.62, 7.35], [8.12, 4.08, 4.64], [3.12, 6.68, 1.29], [8.7, 10.76, 5.34], [7.47, 6.93, 6.44], [7.2, 3.57, 9.63], [3.83, 1.39, 6.58], [2.37, 10.18, 8.36], [10.62, 9.73, 7.48], [0.87, 3.53, 1.12], [7.12, 5.67, 0.9], [1.5, 1.43, 4.55], [6.7, 8.36, 1.18], [7.86, 7.17, 9.35], [6.87, 9.12, 4.14], [4.83, 10.68, 8.65], [4.43, 8.48, 2.86], [5.77, 9.87, 6.28]], "Zr": [[0.66, 3.0, 5.45], [5.17, 7.0, 1.6], [9.11, 0.13, 7.3], [8.12, 8.15, 2.75], [4.47, 2.76, 1.6], [9.31, 7.99, 7.83]]}}, "density": {"method": "The volume that VASP's r²SCAN+rVV10 gave after the learned potential's quench.", "known_error": "It was 4% from the measured density (root mean square) in 45 oxide glasses and dense films.", "g_per_cm3": 7.03}, "thermal_conductivity": {"method": "Calculated by the harmonic theory of Allen and Feldman, in r²SCAN+rVV10 without spin, by our plane-wave PAW DFT code. That relaxed the cell's atoms again at its volume, to 0.003 eV/Å, and found its force constants by perturbation theory, at 500 eV and Γ. They were interpolated to 4×4×4 wavevectors, with the long-ranged forces of the Born charges. A mode's diffusivity sums its couplings to the others by the heat flux, and we gave that sum's delta function a Gaussian's standard deviation of 1.1 meV, which is four spacings of the lower half of the modes. The modes have Bose–Einstein statistics, and the structure is frozen at every temperature. Anharmonicity, the long free paths of sound waves, any electrons' heat and a film's interfaces are left out.", "known_error": "It usually reads low, and it failed its check on films. For about 55 bulk oxide glasses at room temperature, it gave a median 0.8 of the measured value, and 0.65 to 1.1 for eight in ten. About a quarter of those were measured as diffusivities, which we multiplied by our own heat capacities. For 19 oxide and nitride films the median was 0.8 too, but that range was 0.5 to 1.6, and it predicted the changes between one laboratory's films no better than assuming none. In–Zn and In–Ga–Zn oxides read 0.45 to 0.75, and no oxide of Hf or Zr could be checked. Other temperatures are nearly unchecked, and the cold values can be much lower still, as Si₃N₄'s was at 100 K.", "cautions": ["Some of these results are doubtful; see the notes after them."], "at_300_k_w_per_m_k": 0.851, "along_x_y_and_z_at_300_k_w_per_m_k": [0.864, 0.819, 0.871], "by_temperature_w_per_m_k": {"100 K": 0.403, "150 K": 0.569, "200 K": 0.696, "250 K": 0.787, "300 K": 0.851, "400 K": 0.932, "500 K": 0.977, "600 K": 1.0}, "notes_on_the_results": {"cautions": ["In this cell, some interpolated modes away from Γ are imaginary, and are left out."]}}, "dielectric_response": {"method": "Perturbation theory in r²SCAN+rVV10 by our DFT code, on a shifted 2×2×2 mesh, with the ions' part from the harmonic modes at Γ. One soft mode can dominate that part in a cell.", "known_error": "These weren't themselves checked against measurements. In 356 oxide cells both constants were a median 2% above those of a method in VASP, whose static constant erred by about 25% against measured oxides. That one was 1.6 to 1.8 times too high for five of nine films with much La or Zr, and only 0.4 to 0.6 of the four highest measured constants, those of Nb₂O₅, SrTa₂O₆, LaLuO₃ and a bismuth borate.", "electronic_dielectric_constant": 4.14, "static_dielectric_constant": 20.6, "mean_born_charges_e": {"Al": 3.0, "Hf": 4.84, "La": 4.22, "O": -2.42, "Zr": 4.94}}, "run_times": ["r²SCAN+rVV10 relaxation, perturbation theory with a field and Allen–Feldman sums in our DFT code (103 atoms): 787 s on 16 vCPUs (AMD EPYC)."]}